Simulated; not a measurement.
{"formula": "NaCoNpS3", "space_group": "Cmcm", "property": "a calculation that gave no result", "of": {"calculation": "relaxation and ground state"}, "method": {"name": "r²SCAN", "program": "dft"}, "structure": {"left_out_as_possibly_compressed": true, "relaxed_in": null, "starting_structure": "a calculated one from the Alexandria database"}, "notes_on_the_results": {"notes": ["The electrons settled in another state when the bands were calculated."]}, "run_times": {"relaxation_and_ground_state": ["The learned potential PET-OMat, first guess at the structure, which DFT may not use (12 atoms): 7 s on 4 vCPUs (AMD EPYC).", "r²SCAN single point (12 atoms, 48 k-points, spin-polarised): 73 s on 4 vCPUs (Intel Xeon).", "r²SCAN single point, 24 runs (spin-polarised): from 19 s (12 atoms, 160 k-points, light settings) to 34 min (24 atoms, 80 k-points, light settings) on 16 vCPUs, summing to 90 min.", "r²SCAN relaxation, 8 runs (spin-polarised): from 1.8 min (12 atoms, 180 k-points, 5 steps) to 25 min (24 atoms, 84 k-points, 9 steps) on 16 vCPUs, summing to 61 min.", "r²SCAN relaxation, 2 runs (24 atoms, spin-polarised): 20 min (180 k-points, 3 steps) and 42 min (90 k-points, 14 steps) on 32 vCPUs (Intel Xeon).", "r²SCAN relaxation, with its SCF unconverged, 4 runs (24 atoms, spin-polarised): from 1.8 min (84 k-points) to 14 min (180 k-points) on 16 vCPUs (Intel Xeon), summing to 22 min.", "r²SCAN single point with band energies, 3 runs (24 atoms, 180 k-points, bands at 102 k-points, spin-polarised): 13 to 15 min each on 16 vCPUs (Intel Xeon), summing to 42 min.", "r²SCAN single point with band energies, 2 runs (24 atoms, 180 k-points, bands at 102 k-points, spin-polarised): 8.0 to 11 min each on 32 vCPUs (Intel Xeon).", "Together these used 101 vCPU-hours."]}}